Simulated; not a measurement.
{"formula": "CoP3", "space_group": "Im-3", "property": "the elastic constants, and the bulk, shear and Young's moduli, in a hybrid", "method": {"name": "small strains in a hybrid, starting from the crystal as relaxed in r²SCANh", "program": "dft", "run_in": "r²SCANh", "as_run": ["The DFT code strained the relaxed crystal in r²SCANh. Its stresses are corrected for a coarse k-mesh by runs of r²SCAN. r²SCAN has next to no gap there, so that correction is rough. With unscreened exchange a metal's shear constants may be further off."], "in_general": "The crystal is strained slightly along each independent direction, in the hybrid that relaxed it and its own magnetic order. Each cell's atoms are relaxed on a coarse k-mesh, and r²SCAN's change of stress on a fine one corrects for that, except in a magnetic or correlated insulator, or where a strain nearly closes r²SCAN's gap. The moduli are Hill's means at 0 K. The DFT code relaxes the crystal and each strained cell's atoms, and gives the stresses. Our own scripts combine them and fit the constants."}, "caution": "Some of these results are doubtful; see the notes after them.", "values": {"bulk_modulus_in_GPa": 161, "shear_modulus_in_GPa": 136, "Young's_modulus_in_GPa": 319}, "structure": {"cell": {"a": 7.667}, "sites": [["Co", "8c", 0.25, 0.25, 0.25], ["P", "24g", 0, 0.1453, 0.3483]], "relaxed_in": "r²SCANh", "starting_structure": "a measured one from the Crystallography Open Database"}, "notes_on_the_results": {"notes": ["The DFT code strained the relaxed crystal in r²SCANh. Its stresses are corrected for a coarse k-mesh by runs of r²SCAN. r²SCAN has next to no gap there, so that correction is rough. With unscreened exchange a metal's shear constants may be further off.", "Elastic constants in GPa (atoms relaxed under strains of about 2%): C₁₁ = 354, C₁₂ = 63.8, C₄₄ = 131.", "A polycrystal, by Hill's mean: bulk modulus 161 GPa, shear modulus 136 GPa, Young's modulus 319 GPa, Poisson's ratio 0.17.", "With 125 k-points on the coarse mesh in place of 64, the bulk and shear moduli are 161 and 137 GPa, and single strains' stiffnesses move by up to 1%.", "Held at the hybrid's lattice and not its own, and with its atoms relaxed, r²SCAN gives a bulk modulus of 164 GPa and a shear modulus of 133 GPa."], "on_the_method": {"caveats": ["With 125 k-points on the coarse mesh in place of 64, the bulk and shear moduli are 161 and 137 GPa, and single strains' stiffnesses move by up to 1%."]}}, "run_times": {"this_calculation": ["r²SCAN relaxation in a fixed cell for the elastic constants, 3 runs (16 atoms, 9×9×9 k-mesh): from 17 s (3 steps) to 70 s (5 steps) on 16 vCPUs (AMD EPYC), summing to 2.5 min.", "r²SCANh relaxation in a fixed cell for the elastic constants, 2 runs (16 atoms, 4×4×4 k-mesh, 4 steps): 4.6 to 5.9 min each on 16 vCPUs.", "r²SCAN single point for the elastic constants, 4 runs (16 atoms): from 9 s (5×5×5 k-mesh) to 13 s (4×4×4 k-mesh) on 4 vCPUs, summing to 44 s.", "r²SCAN single point for the elastic constants, 2 runs (16 atoms, 9×9×9 k-mesh): 18 to 23 s each on 16 vCPUs (AMD EPYC).", "r²SCANh single point for the elastic constants, 2 runs (16 atoms, 5×5×5 k-mesh): 3.3 to 4.0 min each on 16 vCPUs (AMD EPYC).", "Together these used 5.7 vCPU-hours."]}}